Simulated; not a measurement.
{"formula": "Na3La2UTe6", "space_group": "C2/m", "property": "effective masses", "method": {"name": "r²SCAN+rVV10 without spin–orbit coupling or phonons, as the bare bands' conductivity masses, averaged over each edge's carriers at 300 K", "program": "The DFT code and BoltzTraP2 26.3.1", "known_error": "We have no test on magnets or on bands as narrow as its holes', whose masses depend strongly on the functional, and whose real carriers often hop as small polarons."}, "notes": ["A carrier's mass is the harmonic mean over directions.", "The distance to the next band is the least at one k-point, among the states within 0.1 eV of the edge.", "The masses are averaged over magnetic domains.", "The moments are held in their order, which a real crystal may have lost at 300 K. Another order, even of nearly the same energy, can halve or double a heavy mass.", "Values are capped at 50 mₑ. A heavier mass is only rough, and the interpolation's noise can make it far too light.", "In reality an actinide's 5f bands are much changed by spin–orbit coupling and by correlation, which are left out, so the figures for any edge that is made of them are only a rough guide.", "The remaining notes are on the crystal's structure and ground state.", "A partly filled 5f shell has several states in r²SCAN, and a calculation can end in one that is up to 0.1 eV per atom above the lowest, with another gap and another ranking of the magnetic orders.", "The ground state's moments on uranium are the spins alone, without the orbital moments that spin–orbit coupling brings. The real moments on uranium, and their order, may be quite different, or they may vanish.", "With moments on an open 5f shell, the gap in r²SCAN+rVV10 was typically one to two thirds of HSE06's in our tests, both without spin–orbit coupling, which may narrow them.", "With spin–orbit coupling a gap in r²SCAN+rVV10 is usually too narrow, so it needn't be nearer the real one than the gap without.", "r²SCAN+rVV10 can choose the wrong magnetic order, or give one to a crystal that really has none."], "caution": "Some of these results are doubtful; see the notes after them.", "values": {"electron_mass_mₑ": 0.49, "electron_masses_by_direction_mₑ": {"at 21° from [101]": 0.45, "along b": 0.47, "at 21° from [10−1]": 0.55}, "electron_density_of_states_mass_mₑ": 1.2, "effective_density_of_conduction_states_at_300_K_per_cm3": 3.4e+19, "distance_to_the_next_conduction_band_of_its_spin_eV": 0.26, "hole_mass_mₑ": 9.7, "hole_masses_by_direction_mₑ": {"along b": 3.8, "at 29° from [101]": 26, "at 13° from [10−1]": "over 50"}, "hole_density_of_states_mass_mₑ": 9.3, "effective_density_of_valence_states_at_300_K_per_cm3": 7.1e+20, "distance_to_the_next_valence_band_of_its_spin_eV": 0.0}, "structure": {"cell": {"a": 19.87, "b": 4.589, "c": 9.106, "beta": 102.61}, "sites": [["Na", "2a", 0, 0, 0], ["Na", "4i", 0.3326, 0, 0.667], ["La", "4i", 0.3339, 0, 0.1679], ["U", "2c", 0, 0, 0.5], ["Te", "4i", 0.1642, 0, 0.583], ["Te", "4i", 0.1675, 0, 0.0814], ["Te", "4i", 0.5, 0, 0.2567]], "relaxed_in": "r²SCAN+rVV10", "starting_structure": "a calculated one from the Alexandria database"}, "ground_state": {"method": "r²SCAN+rVV10", "program": "dft", "energy_above_hull_meV_per_atom": 1, "magnetic_order": "antiferromagnetic"}, "notes_on_the_results": {"notes": ["Holes: 3.79 mₑ along b, 26.4 at 29° from [101] and 110 at 13° from [10−1], with a harmonic mean of 9.65. Their density-of-states mass, with all bands and valleys, is 9.30 mₑ. At the edge's own wavevector, the next band of its spin lies 0.05 eV lower. Among the states within 0.1 eV of the edge, that vertical distance falls to zero.", "The gap of these bands, 0.57 eV, is well under HSE06's, 1.35, so their edges may be other states than the real ones, or have other shapes.", "The magnetic cell is twice as large as the crystal's primitive cell. That folds the bands, so the next band can be the same one, brought from another wavevector.", "The remaining notes are on the crystal's structure and ground state.", "The ground state's band edges weren't searched for again with spin–orbit coupling, so its gap with that may be too wide."]}, "run_times": {"this_property": ["r²SCAN+rVV10 single point with band energies, 6 runs (24 atoms, 48 k-points, spin-polarised): from 4.4 min (bands at 42 k-points) to 15 min (bands at 320 k-points) on 16 vCPUs (Intel Xeon), summing to 57 min.", "BoltzTraP2, band interpolation and Boltzmann transport (24 atoms, 12 bands, 699 irreducible k-points): 27 s on 4 vCPUs (AMD EPYC).", "Together these used 15 vCPU-hours."]}}